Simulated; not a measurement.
{"formula": "Ag7In2Sn2", "space_group": "C2/m", "property": "orbital make-up of the electronic states", "method": {"name": "r²SCAN, with Löwdin's projections of the states", "program": "our DFT code", "known_error": "In our tests on 61 crystals, our DFT code and VASP agreed within 0.05 eV on a centre and 1 point on a share nine times in ten, but another choice of orbitals often changes a share by 10 to 60% of itself, and typically moves a centre by 0.1 eV, or by 0.3 for an early metal's d and 0.7 for a metal's p."}, "notes": ["Our DFT code projects the states on free atoms' orbitals, made orthogonal by Löwdin's method, and our own script averages over energy, so counts and shares are approximate.", "A shell's centre is the mean energy of the middle 80% of its filled states, over all its element's atoms, and its marks are the means around their 10% and 90% points. Its count includes its share of the bonds, so a formally empty shell has one too.", "Energies are from the Fermi level, and states are counted down to −12 eV, or −17 for In 5s, In 5p, Sn 5s and Sn 5p. A shell may have gaps between its marks, so its centre is a mean and needn't be a level. Weight in a distant band can pull a mark far out, and the centre too.", "Densities of states are of both spins, and are converged to about 5%, except beside narrow peaks and in dips. Those at the Fermi level are averaged over about 0.1 eV, so beside a steep edge they take in its tail.", "The rest of the states lies in shells that aren't named, such as most elements' outer s, or in no orbital, as between the atoms. Most metals' empty p shells aren't projected on, so their neighbours' counts and shares take in part of that weight.", "These states are calculated without spin–orbit coupling, which would split In 5p and Sn 5p.", "The remaining notes are on the crystal's structure and ground state.", "r²SCAN puts grey tin, the reference for Sn, about 0.1 eV per atom too far below white tin, the metal (against the real difference in Mehl et al., arXiv:2010.07168). So a metal's formation energy can be about 0.1 eV too high for each Sn atom, as our fit to measured intermetallics also finds, with a wide scatter. That changes its energy above the hull only where elemental Sn is a competing phase."], "values": {"filled_shells": {"Ag 4d": {"electrons_per_atom": 9.8, "centre_eV": -5.08, "lower_mark_eV": -6.2, "upper_mark_eV": -3.9}, "In 5s": {"electrons_per_atom": 1.4, "centre_eV": -5.52, "lower_mark_eV": -8.4, "upper_mark_eV": -1.2}, "In 5p": {"electrons_per_atom": 2.3, "centre_eV": -3.23, "lower_mark_eV": -7.1, "upper_mark_eV": -0.5}, "Sn 5s": {"electrons_per_atom": 1.7, "centre_eV": -7.08, "lower_mark_eV": -9.4, "upper_mark_eV": -2.0}, "Sn 5p": {"electrons_per_atom": 2.8, "centre_eV": -3.06, "lower_mark_eV": -6.5, "upper_mark_eV": -0.5}}, "states_at_the_fermi_level_per_eV_per_atom": 0.33, "mean_states_per_eV_per_atom_in_ranges_from_the_fermi_level": {"−1.5 to 0 eV": 0.33, "−0.3 to 0 eV": 0.32, "0 to 0.3 eV": 0.34, "0 to 1.5 eV": 0.32}, "shares_at_the_fermi_level_percent": {"Sn 5p": 29, "In 5p": 26, "Ag 4d": 10, "In 5s": 7, "Sn 5s": 4, "the rest": 24}, "states_at_the_fermi_level_per_eV_per_atom_of_its_element": {"Ag 4d": 0.052, "In 5s": 0.12, "In 5p": 0.47, "Sn 5s": 0.08, "Sn 5p": 0.51}}, "structure": {"cell": {"a": 9.073, "b": 7.654, "c": 7.383, "beta": 115.41}, "sites": [["Ag", "2a", 0, 0, 0], ["Ag", "4i", 0.2207, 0, 0.4326], ["Ag", "8j", 0.1447, 0.3122, 0.1973], ["In", "4i", 0.3411, 0, 0.1291], ["Sn", "4h", 0, 0.2341, 0.5]], "relaxed_in": "r²SCAN", "starting_structure": "a calculated one from the Alexandria database"}, "ground_state": {"method": "r²SCAN", "program": "our DFT code", "energy_above_hull_meV_per_atom": 123, "magnetic_order": "none"}, "notes_on_the_results": {"notes": ["Within 1.5 eV of the Fermi level the density of states, per eV and atom and averaged over about 0.1 eV, is highest (0.37) at −0.90 eV. Within 1.5 eV of the Fermi level it is lowest (0.27) at +0.50 eV."]}, "run_times": {"this_property": ["Our DFT code, r²SCAN single point with density of states (11 atoms, 294 k-points, 1,440-point k-mesh for the density of states): 32 s on 16 vCPUs (AMD EPYC)."]}}